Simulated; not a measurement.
{"formula": "C15H13F", "space_group": "Cc", "property": "point defect", "of": {"defect": "S on F's site"}, "method": {"name": "HSE06 supercell at one k-point, with the atoms held where r²SCAN+rVV10 left them after a search in PBEsol, and corrected for its size", "program": "VASP 6.6.1, with our DFT code for the band gap and the permittivities, and pydefect 0.10.1 for the correction"}, "notes": ["Charges from +1 to −1 were calculated, in a supercell of 116 atoms whose images lie 9.4 Å apart. There, at one mean-value k-point, away from Γ, VASP relaxed nine defect structures with PBEsol, and then, with r²SCAN+rVV10, the best at each charge that the defect held. A relaxation stops, often at its first step in the second functional, once it is predicted to gain under 4 meV more in the first or 8 meV in the second, and that gain is counted. One that runs out of steps may have up to 50 meV left. The size correction (after Kumagai and Oba) uses a static permittivity of 2.8 to 3.3 by axis.", "Only the nearest neighbours are listed, so longer bonds may be left out.", "The remaining notes are on the crystal's structure and ground state.", "In a crystal of molecules, the gap in r²SCAN+rVV10 was typically 35 to 45% narrower than by G₀W₀ in our tests."], "caution": "Some of these results are doubtful; see the notes after them.", "structure": {"cell": {"a": 7.68, "b": 17.236, "c": 8.01, "beta": 92.86}, "sites": [["C", "4a", 0, 0.0322, 0], ["C", "4a", 0.0069, 0.2703, 0.5576], ["C", "4a", 0.0523, 0.0901, 0.1128], ["C", "4a", 0.1819, 0.2661, 0.5575], ["C", "4a", 0.2371, 0.1378, 0.7001], ["C", "4a", 0.2416, 0.3942, 0.4235], ["C", "4a", 0.2718, 0.1904, 0.5732], ["C", "4a", 0.291, 0.3361, 0.5386], ["C", "4a", 0.3241, 0.0671, 0.7116], ["C", "4a", 0.3456, 0.4591, 0.4036], ["C", "4a", 0.3718, 0.291, 0.0524], ["C", "4a", 0.3987, 0.1708, 0.4608], ["C", "4a", 0.4499, 0.3443, 0.6307], ["C", "4a", 0.4456, 0.0472, 0.596], ["C", "4a", 0.4832, 0.0997, 0.4706], ["H", "4a", 0.0118, 0.5084, 0.1038], ["H", "4a", 0.0791, 0.4145, 0.8805], ["H", "4a", 0.0804, 0.0188, 0.4859], ["H", "4a", 0.1743, 0.0848, 0.1859], ["H", "4a", 0.1223, 0.3877, 0.3472], ["H", "4a", 0.1433, 0.1525, 0.792], ["H", "4a", 0.2793, 0.2795, 0.9469], ["H", "4a", 0.2969, 0.2904, 0.1651], ["H", "4a", 0.2977, 0.028, 0.813], ["H", "4a", 0.3077, 0.5024, 0.3105], ["H", "4a", 0.4306, 0.212, 0.3648], ["H", "4a", 0.4273, 0.3485, 0.0385], ["H", "4a", 0.4933, 0.2989, 0.717], ["F", "4a", 0.4316, 0.1583, 0.058]], "relaxed_in": "r²SCAN+rVV10", "starting_structure": "a measured one from the Crystallography Open Database"}, "values": {"host_band_gap_eV": 4.23, "stable_charges": [1, 0, -1], "transition_levels": [{"charges": "+1/0", "above_valence_band_eV": 0.14, "below_conduction_band_eV": 4.09}, {"charges": "0/-1", "above_valence_band_eV": 2.48, "below_conduction_band_eV": 1.75}]}, "ground_state": {"method": "r²SCAN+rVV10", "program": "our DFT code", "energy_above_hull_meV_per_atom": 170, "magnetic_order": "none"}, "notes_on_the_results": {"notes": ["VASP then ran HSE06 on three of the defect's structures and on the perfect cell, with the atoms held. Those are the states that were stable in r²SCAN or might become so, and the hybrid hasn't tested any other charge. The valence-band top is the perfect cell's highest level, moved by r²SCAN's step from its k-point to the true top, and the gap of 4.2 eV is HSE06's by our DFT code.", "As the Fermi level rises through the gap, the defect's charge goes from +1 to 0, then −1. (+1/0) lies 0.14 eV above the valence-band top and 4.09 eV below the conduction-band bottom. (0/−1) lies 2.48 eV above the valence-band top and 1.75 eV below the conduction-band bottom.", "Counting from the valence-band top, the study from r²SCAN+rVV10's energies, in the same gap, has (+1/0) at 0.19 eV; (0/−1) at 2.42 eV.", "At a charge of −1, it has 1 C at 1.71 Å, where F had 1 C at 1.36 Å, and lies 0.3 Å off the site. At a charge of 0, with one unpaired electron and 55% of the atoms' spin on one S and one C, it has 1 C at 1.67 Å, where F had 1 C at 1.36 Å, and one H atom has moved 0.9 Å off its site. At a charge of +1, it has 1 C at 1.64 Å, where F had 1 C at 1.36 Å, and one H atom has moved 0.8 Å away from the defect's site.", "At a charge of 0, HSE06 leaves a force of 0.7 eV/Å, net of any in the perfect cell, on an atom, so that state might gain up to some tenths of an eV by relaxing.", "At a charge of +1 at least one starting structure didn't settle, or rearranged the whole cell, and is left out.", "HSE06 often makes so wide a gap too narrow, by a few tenths of an eV or, in the widest, by over 2 eV, so levels may lie further from one edge or both than is given, and one just inside the true gap may be missed.", "The remaining notes are on the crystal's structure and ground state.", "Its volume ends 6% smaller than in the measured structure from which it began. The calculation leaves out thermal and zero-point expansion."], "on_the_method": {"known_error": "Only two deep acceptors' levels were checked, which were 0.06 and 0.13 eV deeper than measured."}}, "run_times": {"this_property": ["Our DFT code, r²SCAN single point, 2 runs (58 atoms): 8 s (3×3×3 k-mesh) and 33 s (90 k-points) on 16 vCPUs.", "Our DFT code, r²SCAN single point with band energies, 3 runs (58 atoms): from 10 s (36 k-points, bands at 4 k-points) to 32 s (3×3×3 k-mesh, bands at 65 k-points) on 16 vCPUs (AMD EPYC), summing to 56 s.", "Our DFT code, HSE06 single point with band energies (58 atoms, 12 k-points, bands at 2 k-points): 2.3 min on 16 vCPUs (AMD EPYC).", "Our DFT code, r²SCAN DFPT Γ-point phonons, permittivity and Born charges with their ground state (58 atoms, 3×3×3 k-mesh, further k-points of its own for the field's response): 3.0 min on 16 vCPUs (AMD EPYC).", "pydefect, finite-size charge corrections, 11 runs: 2 to 3 s each on 4 vCPUs (Intel Xeon), summing to 24 s.", "Its runs, timed or not, include those on the perfect crystal, and the semilocal search for the defect's structures."]}}